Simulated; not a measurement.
{"material": "amorphous Hf₀.₉Dy₀.₁O₁.₉₅ on 4H-SiC", "family": "amorphous insulators on GaN and silicon carbide", "design": {"channel": "4H-SiC", "host": "Hf", "guest": "Dy", "share": 0.1, "nitrogen": 0}, "what": "one periodic stack of amorphous Hf₀.₉Dy₀.₁O₁.₉₅ and 4H-SiC(0001), with two interfaces", "formula": "Dy4Hf31C120H24O80Si120", "method": "Quenched from the melt with the learned potential PET-MAD, and partly relaxed in r²SCAN (our DFT code) with the channel's inner planes held. The barriers use this stack's line-up, HSE06 edges for the channel, and dielectric-dependent PBE0 edges for the vibrating glass. The channel is two mirrored halves, whose backs are capped with hydrogen and face each other across a gap.", "check_against_measurements": {"summary": "Barriers for holes were compared with 18 photoemission values from three groups, mostly of simple oxides on GaN. A change of insulator within one group's values was 0.63 eV off, against 1.03 eV for predicting no change, but among the metal oxides alone it was hardly better than predicting no change. Barriers for electrons failed the same check (1.6 eV off, no better than no change), and oxynitrides, the interface's own dipole and the other properties are unchecked.", "properties": {"barrier for holes": {"bar": "missed, with an error in a change of 0.63 eV, where 0.5 was allowed and predicting no change gives 1.03", "least_change_taken_as_resolved": "0.65 eV"}}, "failed": {"barrier for electrons": "an error in a change of 1.63 eV, against a bar of 0.50 and 1.60 for predicting no change"}}, "known_limit": "Against 12 measured cases on GaN and SiC, ten of this method's conduction edges were within about 0.8 eV, as often high as low. MgO's was about 3 eV too low, and that of an oxide of Al and Ti 1.5 eV too high. So a change in the barrier for electrons between insulators was no better than predicting none. Where our DFT code holds a lanthanide's 4f shell in the core, it uses pslibrary's PAW files with an added f projector. That projector was set by agreement with VASP, so a repeat in VASP isn't wholly independent.", "caveats": ["The learned potential treated Dy as Y. DFT has Dy with its 4f shell in the core, so the edges leave out any 4f levels.", "By our own rule, a cell is partly crystallised if its cations' strongest Bragg peak is over half a perfect crystal's. Glassy ones have 0.15 to 0.4 of it, and some lie between.", "The hybrid's gaps of these glasses can miss those of real films by about 2 eV either way. Silica's is 9.9 eV against a measured 8.9 (Afanas'ev and Stesmans, 2000), and MgO's barriers on GaN are 2.3 eV for holes and 0.1 for electrons, against a measured 1.2 and 2.8 (Supardan and colleagues, 2019)."], "against_photoemission": "This very pair wasn't compared. In the check's HfO₂ on 4H-SiC, the insulator's conduction edge over the channel's valence edge is 0.23 eV above one group's measured value, and the barrier for holes is 0.57 eV above one group's measured value. This design may miss by another amount.", "quench_ps": 13.8, "partly_crystallised": false, "strongest_bragg_peak_of_the_cations": 0.289, "barriers_ev": {"electrons": 0.585, "holes": 2.297}, "r2scan_gap_at_one_k_point_ev": 2.817, "largest_force_left_ev_angstrom": 0.545, "structure_from_learned_potential": {"lattice_angstrom": [[9.228, 5.328, 0.0], [-9.228, 5.328, 0.0], [0.0, 0.0, 45.663]], "sites_fractional": [["Si", 0.9976, 0.5006, 0.6006], ["Si", 0.1687, 0.8383, 0.6017], ["Si", 0.0004, 0.0068, 0.6017], ["Si", 0.1701, 0.3377, 0.6004], ["Si", 0.3356, 0.6697, 0.6025], ["Si", 0.3337, 0.1723, 0.5998], ["Si", 0.5026, 0.5057, 0.6013], ["Si", 0.6666, 0.8361, 0.5998], ["Si", 0.5022, 0.007, 0.6011], ["Si", 0.6687, 0.3414, 0.6008], ["Si", 0.8361, 0.6717, 0.5994], ["Si", 0.8358, 0.1684, 0.5979], ["C", 0.1676, 0.6695, 0.5885], ["C", 0.3345, 0.0042, 0.5867], ["C", 0.1665, 0.1695, 0.5866], ["C", 0.3363, 0.5049, 0.5873], ["C", 0.4996, 0.8376, 0.5874], ["C", 0.5014, 0.3385, 0.5871], ["C", 0.6674, 0.6698, 0.5863], ["C", 0.8342, 0.0009, 0.5857], ["C", 0.6684, 0.173, 0.5869], ["C", 0.834, 0.5039, 0.5858], ["C", 0.0031, 0.8399, 0.5876], ["C", 0.0032, 0.337, 0.5861], ["Si", 0.167, 0.6673, 0.546], ["Si", 0.3333, 0.0004, 0.5454], ["Si", 0.1661, 0.1667, 0.5452], ["Si", 0.334, 0.5011, 0.5456], ["Si", 0.4994, 0.8339, 0.5456], ["Si", 0.5004, 0.3344, 0.5453], ["Si", 0.6664, 0.6668, 0.5451], ["Si", 0.8337, 0.9997, 0.5448], ["Si", 0.6664, 0.1678, 0.5452], ["Si", 0.8332, 0.5003, 0.5449], ["Si", 0.0009, 0.835, 0.5456], ["Si", 0.0009, 0.3342, 0.545], ["C", 0.1667, 0.5, 0.5313], ["C", 0.3333, 0.8333, 0.5313], ["C", 0.1667, 1.0, 0.5313], ["C", 0.3333, 0.3333, 0.5313], ["C", 0.5, 0.6667, 0.5313], ["C", 0.5, 0.1667, 0.5313], ["C", 0.6667, 0.5, 0.5313], ["C", 0.8333, 0.8333, 0.5313], ["C", 0.6667, 1.0, 0.5313], ["C", 0.8333, 0.3333, 0.5313], ["C", 0.0, 0.6667, 0.5313], ["C", 0.0, 0.1667, 0.5313], ["Si", 0.1667, 0.5, 0.4899], ["Si", 0.3333, 0.8333, 0.4899], ["Si", 0.1667, 1.0, 0.4899], ["Si", 0.3333, 0.3333, 0.4899], ["Si", 0.5, 0.6667, 0.4899], ["Si", 0.5, 0.1667, 0.4899], ["Si", 0.6667, 0.5, 0.4899], ["Si", 0.8333, 0.8333, 0.4899], ["Si", 0.6667, 1.0, 0.4899], ["Si", 0.8333, 0.3333, 0.4899], ["Si", 0.0, 0.6667, 0.4899], ["Si", 0.0, 0.1667, 0.4899], ["C", 0.1667, 0.6667, 0.476], ["C", 0.3333, 0.0, 0.476], ["C", 0.1667, 0.1667, 0.476], ["C", 0.3333, 0.5, 0.476], ["C", 0.5, 0.8333, 0.476], ["C", 0.5, 0.3333, 0.476], ["C", 0.6667, 0.6667, 0.476], ["C", 0.8333, 0.0, 0.476], ["C", 0.6667, 0.1667, 0.476], ["C", 0.8333, 0.5, 0.476], ["C", 0.0, 0.8333, 0.476], ["C", 0.0, 0.3333, 0.476], ["Si", 0.1667, 0.6667, 0.4347], ["Si", 0.3333, 0.0, 0.4347], ["Si", 0.1667, 0.1667, 0.4347], ["Si", 0.3333, 0.5, 0.4347], ["Si", 0.5, 0.8333, 0.4347], ["Si", 0.5, 0.3333, 0.4347], ["Si", 0.6667, 0.6667, 0.4347], ["Si", 0.8333, 0.0, 0.4347], ["Si", 0.6667, 0.1667, 0.4347], ["Si", 0.8333, 0.5, 0.4347], ["Si", 0.0, 0.8333, 0.4347], ["Si", 0.0, 0.3333, 0.4347], ["C", 1.0, 0.5, 0.4211], ["C", 0.1667, 0.8333, 0.4211], ["C", 0.0, 0.0, 0.4211], ["C", 0.1667, 0.3333, 0.4211], ["C", 0.3333, 0.6667, 0.4211], ["C", 0.3333, 0.1667, 0.4211], ["C", 0.5, 0.5, 0.4211], ["C", 0.6667, 0.8333, 0.4211], ["C", 0.5, 1.0, 0.4211], ["C", 0.6667, 0.3333, 0.4211], ["C", 0.8333, 0.6667, 0.4211], ["C", 0.8333, 0.1667, 0.4211], ["Si", 1.0, 0.5, 0.3796], ["Si", 0.1667, 0.8333, 0.3796], ["Si", 0.0, 0.0, 0.3796], ["Si", 0.1667, 0.3333, 0.3796], ["Si", 0.3333, 0.6667, 0.3796], ["Si", 0.3333, 0.1667, 0.3796], ["Si", 0.5, 0.5, 0.3796], ["Si", 0.6667, 0.8333, 0.3796], ["Si", 0.5, 1.0, 0.3796], ["Si", 0.6667, 0.3333, 0.3796], ["Si", 0.8333, 0.6667, 0.3796], ["Si", 0.8333, 0.1667, 0.3796], ["C", 0.1667, 0.6667, 0.3658], ["C", 0.3333, 0.0, 0.3658], ["C", 0.1667, 0.1667, 0.3658], ["C", 0.3333, 0.5, 0.3658], ["C", 0.5, 0.8333, 0.3658], ["C", 0.5, 0.3333, 0.3658], ["C", 0.6667, 0.6667, 0.3658], ["C", 0.8333, 0.0, 0.3658], ["C", 0.6667, 0.1667, 0.3658], ["C", 0.8333, 0.5, 0.3658], ["C", 0.0, 0.8333, 0.3658], ["C", 0.0, 0.3333, 0.3658], ["H", 0.1667, 0.6667, 0.3423], ["H", 0.3333, 0.0, 0.3423], ["H", 0.1667, 0.1667, 0.3423], ["H", 0.3333, 0.5, 0.3423], ["H", 0.5, 0.8333, 0.3423], ["H", 0.5, 0.3333, 0.3423], ["H", 0.6667, 0.6667, 0.3423], ["H", 0.8333, 0.0, 0.3423], ["H", 0.6667, 0.1667, 0.3423], ["H", 0.8333, 0.5, 0.3423], ["H", 0.0, 0.8333, 0.3423], ["H", 0.0, 0.3333, 0.3423], ["Si", 0.9976, 0.4971, 0.9999], ["Si", 0.1606, 0.832, 0.0006], ["Si", 0.0019, 0.0049, 0.0008], ["Si", 0.1696, 0.3339, 0.9988], ["Si", 0.3299, 0.6664, 0.0001], ["Si", 0.3322, 0.1666, 0.0011], ["Si", 0.4988, 0.4986, 0.9994], ["Si", 0.6657, 0.8338, 0.9991], ["Si", 0.4963, 0.9997, 1.0], ["Si", 0.6664, 0.3367, 1.0], ["Si", 0.834, 0.673, 0.0004], ["Si", 0.8276, 0.1628, 0.9999], ["C", 0.1627, 0.6646, 0.0139], ["C", 0.3309, 0.9988, 0.0139], ["C", 0.1682, 0.1703, 0.0144], ["C", 0.3334, 0.5004, 0.0133], ["C", 0.4987, 0.8335, 0.0131], ["C", 0.5004, 0.3342, 0.0139], ["C", 0.6641, 0.6667, 0.0132], ["C", 0.8306, 0.9996, 0.0137], ["C", 0.664, 0.1682, 0.0135], ["C", 0.8335, 0.503, 0.0132], ["C", 0.9976, 0.8357, 0.0147], ["C", 0.9989, 0.33, 0.0127], ["Si", 0.1657, 0.6661, 0.0551], ["Si", 0.333, 0.9997, 0.0552], ["Si", 0.167, 0.1677, 0.0553], ["Si", 0.3334, 0.4998, 0.0549], ["Si", 0.4999, 0.8333, 0.0548], ["Si", 0.5002, 0.3336, 0.0552], ["Si", 0.666, 0.6668, 0.0549], ["Si", 0.8326, 0.9998, 0.055], ["Si", 0.666, 0.167, 0.055], ["Si", 0.8336, 0.5007, 0.055], ["Si", 0.9994, 0.8336, 0.0554], ["Si", 0.0002, 0.3325, 0.0547], ["C", 0.1667, 0.5, 0.0688], ["C", 0.3333, 0.8333, 0.0688], ["C", 0.1667, 1.0, 0.0688], ["C", 0.3333, 0.3333, 0.0688], ["C", 0.5, 0.6667, 0.0688], ["C", 0.5, 0.1667, 0.0688], ["C", 0.6667, 0.5, 0.0688], ["C", 0.8333, 0.8333, 0.0688], ["C", 0.6667, 1.0, 0.0688], ["C", 0.8333, 0.3333, 0.0688], ["C", 0.0, 0.6667, 0.0688], ["C", 0.0, 0.1667, 0.0688], ["Si", 0.1667, 0.5, 0.1103], ["Si", 0.3333, 0.8333, 0.1103], ["Si", 0.1667, 1.0, 0.1103], ["Si", 0.3333, 0.3333, 0.1103], ["Si", 0.5, 0.6667, 0.1103], ["Si", 0.5, 0.1667, 0.1103], ["Si", 0.6667, 0.5, 0.1103], ["Si", 0.8333, 0.8333, 0.1103], ["Si", 0.6667, 1.0, 0.1103], ["Si", 0.8333, 0.3333, 0.1103], ["Si", 0.0, 0.6667, 0.1103], ["Si", 0.0, 0.1667, 0.1103], ["C", 0.1667, 0.6667, 0.1241], ["C", 0.3333, 0.0, 0.1241], ["C", 0.1667, 0.1667, 0.1241], ["C", 0.3333, 0.5, 0.1241], ["C", 0.5, 0.8333, 0.1241], ["C", 0.5, 0.3333, 0.1241], ["C", 0.6667, 0.6667, 0.1241], ["C", 0.8333, 0.0, 0.1241], ["C", 0.6667, 0.1667, 0.1241], ["C", 0.8333, 0.5, 0.1241], ["C", 0.0, 0.8333, 0.1241], ["C", 0.0, 0.3333, 0.1241], ["Si", 0.1667, 0.6667, 0.1654], ["Si", 0.3333, 0.0, 0.1654], ["Si", 0.1667, 0.1667, 0.1654], ["Si", 0.3333, 0.5, 0.1654], ["Si", 0.5, 0.8333, 0.1654], ["Si", 0.5, 0.3333, 0.1654], ["Si", 0.6667, 0.6667, 0.1654], ["Si", 0.8333, 0.0, 0.1654], ["Si", 0.6667, 0.1667, 0.1654], ["Si", 0.8333, 0.5, 0.1654], ["Si", 0.0, 0.8333, 0.1654], ["Si", 0.0, 0.3333, 0.1654], ["C", 1.0, 0.5, 0.1791], ["C", 0.1667, 0.8333, 0.1791], ["C", 0.0, 0.0, 0.1791], ["C", 0.1667, 0.3333, 0.1791], ["C", 0.3333, 0.6667, 0.1791], ["C", 0.3333, 0.1667, 0.1791], ["C", 0.5, 0.5, 0.1791], ["C", 0.6667, 0.8333, 0.1791], ["C", 0.5, 1.0, 0.1791], ["C", 0.6667, 0.3333, 0.1791], ["C", 0.8333, 0.6667, 0.1791], ["C", 0.8333, 0.1667, 0.1791], ["Si", 1.0, 0.5, 0.2206], ["Si", 0.1667, 0.8333, 0.2206], ["Si", 0.0, 0.0, 0.2206], ["Si", 0.1667, 0.3333, 0.2206], ["Si", 0.3333, 0.6667, 0.2206], ["Si", 0.3333, 0.1667, 0.2206], ["Si", 0.5, 0.5, 0.2206], ["Si", 0.6667, 0.8333, 0.2206], ["Si", 0.5, 1.0, 0.2206], ["Si", 0.6667, 0.3333, 0.2206], ["Si", 0.8333, 0.6667, 0.2206], ["Si", 0.8333, 0.1667, 0.2206], ["C", 0.1667, 0.6667, 0.2344], ["C", 0.3333, 0.0, 0.2344], ["C", 0.1667, 0.1667, 0.2344], ["C", 0.3333, 0.5, 0.2344], ["C", 0.5, 0.8333, 0.2344], ["C", 0.5, 0.3333, 0.2344], ["C", 0.6667, 0.6667, 0.2344], ["C", 0.8333, 0.0, 0.2344], ["C", 0.6667, 0.1667, 0.2344], ["C", 0.8333, 0.5, 0.2344], ["C", 0.0, 0.8333, 0.2344], ["C", 0.0, 0.3333, 0.2344], ["H", 0.1667, 0.6667, 0.2578], ["H", 0.3333, 0.0, 0.2578], ["H", 0.1667, 0.1667, 0.2578], ["H", 0.3333, 0.5, 0.2578], ["H", 0.5, 0.8333, 0.2578], ["H", 0.5, 0.3333, 0.2578], ["H", 0.6667, 0.6667, 0.2578], ["H", 0.8333, 0.0, 0.2578], ["H", 0.6667, 0.1667, 0.2578], ["H", 0.8333, 0.5, 0.2578], ["H", 0.0, 0.8333, 0.2578], ["H", 0.0, 0.3333, 0.2578], ["Hf", 0.1688, 0.5111, 0.9369], ["O", 0.6392, 0.2795, 0.8514], ["O", 0.6766, 0.3578, 0.6377], ["O", 0.2778, 0.4129, 0.7], ["Hf", 0.3229, 0.289, 0.9327], ["O", 0.3312, 0.1746, 0.636], ["O", 0.0753, 0.8755, 0.9004], ["O", 0.2483, 0.1079, 0.6889], ["Hf", 0.6325, 0.9682, 0.9342], ["Hf", 0.2608, 0.0356, 0.7308], ["Hf", 0.8041, 0.3753, 0.8218], ["O", 0.2991, 0.532, 0.9033], ["O", 0.5565, 0.5669, 0.6933], ["Dy", 0.0708, 0.4756, 0.7155], ["Hf", 0.0497, 0.3359, 0.7833], ["O", 0.8008, 0.1537, 0.9638], ["O", 0.3512, 0.7456, 0.795], ["O", 0.0005, 0.1184, 0.7864], ["Hf", 0.3345, 0.0181, 0.6594], ["O", 0.8434, 0.2212, 0.8044], ["O", 0.9857, 0.09, 0.695], ["O", 0.1433, 0.1882, 0.9051], ["O", 0.8263, 0.6825, 0.9641], ["O", 0.5113, 0.5657, 0.8358], ["Hf", 0.7136, 0.4187, 0.7371], ["O", 0.0069, 0.0335, 0.8565], ["O", 0.7182, 0.869, 0.8134], ["O", 0.8267, 0.4801, 0.9138], ["O", 0.7864, 0.1099, 0.8582], ["O", 0.4946, 0.9959, 0.9638], ["O", 0.6804, 0.3555, 0.9631], ["O", 0.6668, 0.2074, 0.7376], ["Hf", 0.5632, 0.0652, 0.8603], ["O", 0.4124, 0.0061, 0.702], ["O", 0.2636, 0.3781, 0.7922], ["O", 0.2854, 0.6638, 0.7049], ["O", 0.8335, 0.1596, 0.6336], ["O", 0.502, 0.4843, 0.9632], ["O", 0.7787, 0.6764, 0.9031], ["Hf", 0.5602, 0.1196, 0.778], ["O", 0.0486, 0.7615, 0.7983], ["Hf", 0.9756, 0.08, 0.7397], ["Hf", 0.6021, 0.0158, 0.7135], ["Hf", 0.2148, 0.0747, 0.875], ["O", 0.0391, 0.9236, 0.74], ["O", 0.6608, 0.1481, 0.9104], ["O", 0.5065, 0.839, 0.8594], ["Hf", 0.5118, 0.7489, 0.8223], ["O", 0.4848, 0.6437, 0.7471], ["O", 0.345, 0.6652, 0.6385], ["O", 0.1813, 0.854, 0.6379], ["Hf", 0.6824, 0.5257, 0.9362], ["O", 0.3333, 0.1714, 0.9655], ["O", 0.7607, 0.4354, 0.6924], ["Hf", 0.9948, 0.7317, 0.7572], ["O", 0.5131, 0.3848, 0.7416], ["O", 0.2879, 0.5961, 0.8419], ["O", 0.4452, 0.8541, 0.9126], ["O", 0.5167, 0.9358, 0.7547], ["Hf", 0.3486, 0.7314, 0.7482], ["O", 0.6875, 0.3524, 0.7871], ["Dy", 0.5981, 0.4577, 0.8646], ["Hf", 0.4077, 0.6253, 0.6762], ["O", 0.8022, 0.7879, 0.685], ["O", 0.1453, 0.6657, 0.9129], ["O", 0.548, 0.0355, 0.8174], ["O", 0.0117, 0.3399, 0.6797], ["O", 0.8351, 0.6694, 0.635], ["O", 0.6695, 0.8387, 0.6355], ["O", 0.3371, 0.13, 0.9119], ["Hf", 0.8812, 0.0577, 0.8237], ["O", 0.1482, 0.8298, 0.9657], ["O", 0.0107, 0.0182, 0.966], ["O", 0.3771, 0.097, 0.7672], ["O", 0.9765, 0.2709, 0.7433], ["O", 0.5611, 0.8194, 0.6946], ["O", 0.9937, 0.0226, 0.6382], ["Hf", 0.3484, 0.4127, 0.7442], ["O", 0.9899, 0.3391, 0.9125], ["O", 0.8187, 0.0083, 0.912], ["O", 0.2027, 0.8101, 0.7431], ["O", 0.1998, 0.5146, 0.7563], ["Hf", 0.8342, 0.3112, 0.6604], ["O", 0.9898, 0.4736, 0.9638], ["Hf", 0.283, 0.4011, 0.8351], ["O", 0.6709, 0.8421, 0.9628], ["Hf", 0.9656, 0.6582, 0.8878], ["O", 0.3126, 0.656, 0.9646], ["O", 0.7774, 0.6468, 0.7454], ["O", 0.141, 0.7124, 0.8595], ["Hf", 0.6797, 0.7371, 0.7219], ["O", 0.7604, 0.947, 0.7349], ["Hf", 0.9659, 0.176, 0.8848], ["Hf", 0.8123, 0.3077, 0.9346], ["O", 0.5106, 0.4165, 0.9095], ["O", 0.0215, 0.4884, 0.8076], ["Hf", 0.3117, 0.7005, 0.882], ["O", 0.0731, 0.2964, 0.8458], ["O", 0.844, 0.5488, 0.8515], ["O", 0.1892, 0.3481, 0.9619], ["O", 0.1824, 0.336, 0.636], ["Dy", 0.9105, 0.8848, 0.9305], ["Hf", 0.1604, 0.2348, 0.6732], ["Hf", 0.1649, 0.688, 0.8173], ["O", 0.4973, 0.0209, 0.637], ["Dy", 0.2953, 0.927, 0.9317], ["O", 0.7448, 0.1096, 0.6829], ["Hf", 0.8159, 0.9659, 0.6646], ["Hf", 0.6893, 0.546, 0.663], ["O", 0.207, 0.1985, 0.7406], ["O", 0.5157, 0.5136, 0.6378], ["O", 0.9349, 0.526, 0.7453], ["O", 0.9738, 0.4787, 0.6357], ["O", 0.3517, 0.9974, 0.8663], ["O", 0.347, 0.2768, 0.8558]]}, "structure_after_r2scan": {"lattice_angstrom": [[9.228, 5.328, 0.0], [-9.228, 5.328, 0.0], [0.0, 0.0, 45.663]], "sites_fractional": [["Si", 0.9961, 0.4966, 0.5999], ["Si", 0.1683, 0.8338, 0.6012], ["Si", 1.0, 0.0033, 0.6004], ["Si", 0.1689, 0.3355, 0.599], ["Si", 0.3352, 0.6679, 0.6015], ["Si", 0.3316, 0.1672, 0.5993], ["Si", 0.5035, 0.5049, 0.601], ["Si", 0.6685, 0.8351, 0.5993], ["Si", 0.5036, 0.0052, 0.6003], ["Si", 0.6689, 0.3389, 0.6008], ["Si", 0.8361, 0.6681, 0.5989], ["Si", 0.837, 0.167, 0.5985], ["C", 0.1668, 0.6663, 0.5879], ["C", 0.3346, 0.0012, 0.5864], ["C", 0.1665, 0.1671, 0.5859], ["C", 0.337, 0.5035, 0.5868], ["C", 0.5008, 0.8361, 0.5872], ["C", 0.5003, 0.3356, 0.5876], ["C", 0.6682, 0.6683, 0.5861], ["C", 0.8345, 0.0001, 0.5855], ["C", 0.6696, 0.1714, 0.5869], ["C", 0.8333, 0.5013, 0.5854], ["C", 0.0033, 0.837, 0.5873], ["C", 0.0023, 0.3344, 0.5855], ["Si", 0.1667, 0.6665, 0.5457], ["Si", 0.3332, 0.9999, 0.5451], ["Si", 0.1661, 0.1662, 0.5448], ["Si", 0.3344, 0.5009, 0.5453], ["Si", 0.4997, 0.8336, 0.5454], ["Si", 0.5001, 0.334, 0.5454], ["Si", 0.6665, 0.6665, 0.545], ["Si", 0.8336, 0.9997, 0.5446], ["Si", 0.6671, 0.1678, 0.5452], ["Si", 0.833, 0.4997, 0.5447], ["Si", 0.0008, 0.8343, 0.5454], ["Si", 0.0003, 0.3334, 0.5447], ["C", 0.1667, 0.5, 0.5313], ["C", 0.3333, 0.8333, 0.5313], ["C", 0.1667, 1.0, 0.5313], ["C", 0.3333, 0.3333, 0.5313], ["C", 0.5, 0.6667, 0.5313], ["C", 0.5, 0.1667, 0.5313], ["C", 0.6667, 0.5, 0.5313], ["C", 0.8333, 0.8333, 0.5313], ["C", 0.6667, 1.0, 0.5313], ["C", 0.8333, 0.3333, 0.5313], ["C", 0.0, 0.6667, 0.5313], ["C", 0.0, 0.1667, 0.5313], ["Si", 0.1667, 0.5, 0.4899], ["Si", 0.3333, 0.8333, 0.4899], ["Si", 0.1667, 1.0, 0.4899], ["Si", 0.3333, 0.3333, 0.4899], ["Si", 0.5, 0.6667, 0.4899], ["Si", 0.5, 0.1667, 0.4899], ["Si", 0.6667, 0.5, 0.4899], ["Si", 0.8333, 0.8333, 0.4899], ["Si", 0.6667, 1.0, 0.4899], ["Si", 0.8333, 0.3333, 0.4899], ["Si", 0.0, 0.6667, 0.4899], ["Si", 0.0, 0.1667, 0.4899], ["C", 0.1667, 0.6667, 0.476], ["C", 0.3333, 0.0, 0.476], ["C", 0.1667, 0.1667, 0.476], ["C", 0.3333, 0.5, 0.476], ["C", 0.5, 0.8333, 0.476], ["C", 0.5, 0.3333, 0.476], ["C", 0.6667, 0.6667, 0.476], ["C", 0.8333, 0.0, 0.476], ["C", 0.6667, 0.1667, 0.476], ["C", 0.8333, 0.5, 0.476], ["C", 0.0, 0.8333, 0.476], ["C", 0.0, 0.3333, 0.476], ["Si", 0.1667, 0.6667, 0.4347], ["Si", 0.3333, 0.0, 0.4347], ["Si", 0.1667, 0.1667, 0.4347], ["Si", 0.3333, 0.5, 0.4347], ["Si", 0.5, 0.8333, 0.4347], ["Si", 0.5, 0.3333, 0.4347], ["Si", 0.6667, 0.6667, 0.4347], ["Si", 0.8333, 0.0, 0.4347], ["Si", 0.6667, 0.1667, 0.4347], ["Si", 0.8333, 0.5, 0.4347], ["Si", 0.0, 0.8333, 0.4347], ["Si", 0.0, 0.3333, 0.4347], ["C", 1.0, 0.5, 0.4211], ["C", 0.1667, 0.8333, 0.4211], ["C", 0.0, 0.0, 0.4211], ["C", 0.1667, 0.3333, 0.4211], ["C", 0.3333, 0.6667, 0.4211], ["C", 0.3333, 0.1667, 0.4211], ["C", 0.5, 0.5, 0.4211], ["C", 0.6667, 0.8333, 0.4211], ["C", 0.5, 1.0, 0.4211], ["C", 0.6667, 0.3333, 0.4211], ["C", 0.8333, 0.6667, 0.4211], ["C", 0.8333, 0.1667, 0.4211], ["Si", 1.0, 0.5, 0.3796], ["Si", 0.1667, 0.8333, 0.3796], ["Si", 0.0, 0.0, 0.3796], ["Si", 0.1667, 0.3333, 0.3796], ["Si", 0.3333, 0.6667, 0.3796], ["Si", 0.3333, 0.1667, 0.3796], ["Si", 0.5, 0.5, 0.3796], ["Si", 0.6667, 0.8333, 0.3796], ["Si", 0.5, 1.0, 0.3796], ["Si", 0.6667, 0.3333, 0.3796], ["Si", 0.8333, 0.6667, 0.3796], ["Si", 0.8333, 0.1667, 0.3796], ["C", 0.1667, 0.6667, 0.3658], ["C", 0.3333, 0.0, 0.3658], ["C", 0.1667, 0.1667, 0.3658], ["C", 0.3333, 0.5, 0.3658], ["C", 0.5, 0.8333, 0.3658], ["C", 0.5, 0.3333, 0.3658], ["C", 0.6667, 0.6667, 0.3658], ["C", 0.8333, 0.0, 0.3658], ["C", 0.6667, 0.1667, 0.3658], ["C", 0.8333, 0.5, 0.3658], ["C", 0.0, 0.8333, 0.3658], ["C", 0.0, 0.3333, 0.3658], ["H", 0.1667, 0.6667, 0.3423], ["H", 0.3333, 0.0, 0.3423], ["H", 0.1667, 0.1667, 0.3423], ["H", 0.3333, 0.5, 0.3423], ["H", 0.5, 0.8333, 0.3423], ["H", 0.5, 0.3333, 0.3423], ["H", 0.6667, 0.6667, 0.3423], ["H", 0.8333, 0.0, 0.3423], ["H", 0.6667, 0.1667, 0.3423], ["H", 0.8333, 0.5, 0.3423], ["H", 0.0, 0.8333, 0.3423], ["H", 0.0, 0.3333, 0.3423], ["Si", 0.997, 0.4941, 0.9995], ["Si", 0.159, 0.8302, 1.0], ["Si", 0.0009, 0.0033, 0.0011], ["Si", 0.17, 0.3308, 0.9989], ["Si", 0.3288, 0.6637, 0.9997], ["Si", 0.3323, 0.1635, 0.0016], ["Si", 0.4992, 0.4963, 0.9995], ["Si", 0.6651, 0.8293, 0.0004], ["Si", 0.4967, 0.9964, 0.0], ["Si", 0.6658, 0.3333, 0.0001], ["Si", 0.8332, 0.6691, 0.0008], ["Si", 0.8268, 0.1585, 0.0002], ["C", 0.1619, 0.663, 0.0133], ["C", 0.3305, 0.9956, 0.0138], ["C", 0.1684, 0.1679, 0.0146], ["C", 0.3334, 0.4988, 0.013], ["C", 0.4976, 0.8302, 0.0133], ["C", 0.5001, 0.3316, 0.014], ["C", 0.6641, 0.6632, 0.0138], ["C", 0.8301, 0.9968, 0.0143], ["C", 0.6637, 0.1656, 0.0134], ["C", 0.8333, 0.4998, 0.0131], ["C", 0.9971, 0.8337, 0.0146], ["C", 0.9987, 0.3274, 0.0123], ["Si", 0.1654, 0.6659, 0.0548], ["Si", 0.3328, 0.9989, 0.0551], ["Si", 0.167, 0.1675, 0.0554], ["Si", 0.3335, 0.4996, 0.0547], ["Si", 0.4994, 0.8325, 0.0549], ["Si", 0.5003, 0.3332, 0.0552], ["Si", 0.6659, 0.6659, 0.0551], ["Si", 0.8326, 0.9994, 0.0553], ["Si", 0.6658, 0.1665, 0.055], ["Si", 0.8337, 0.5002, 0.0549], ["Si", 0.9994, 0.8333, 0.0554], ["Si", 0.0002, 0.332, 0.0546], ["C", 0.1667, 0.5, 0.0688], ["C", 0.3333, 0.8333, 0.0688], ["C", 0.1667, 1.0, 0.0688], ["C", 0.3333, 0.3333, 0.0688], ["C", 0.5, 0.6667, 0.0688], ["C", 0.5, 0.1667, 0.0688], ["C", 0.6667, 0.5, 0.0688], ["C", 0.8333, 0.8333, 0.0688], ["C", 0.6667, 1.0, 0.0688], ["C", 0.8333, 0.3333, 0.0688], ["C", 0.0, 0.6667, 0.0688], ["C", 0.0, 0.1667, 0.0688], ["Si", 0.1667, 0.5, 0.1103], ["Si", 0.3333, 0.8333, 0.1103], ["Si", 0.1667, 1.0, 0.1103], ["Si", 0.3333, 0.3333, 0.1103], ["Si", 0.5, 0.6667, 0.1103], ["Si", 0.5, 0.1667, 0.1103], ["Si", 0.6667, 0.5, 0.1103], ["Si", 0.8333, 0.8333, 0.1103], ["Si", 0.6667, 1.0, 0.1103], ["Si", 0.8333, 0.3333, 0.1103], ["Si", 0.0, 0.6667, 0.1103], ["Si", 0.0, 0.1667, 0.1103], ["C", 0.1667, 0.6667, 0.1241], ["C", 0.3333, 0.0, 0.1241], ["C", 0.1667, 0.1667, 0.1241], ["C", 0.3333, 0.5, 0.1241], ["C", 0.5, 0.8333, 0.1241], ["C", 0.5, 0.3333, 0.1241], ["C", 0.6667, 0.6667, 0.1241], ["C", 0.8333, 0.0, 0.1241], ["C", 0.6667, 0.1667, 0.1241], ["C", 0.8333, 0.5, 0.1241], ["C", 0.0, 0.8333, 0.1241], ["C", 0.0, 0.3333, 0.1241], ["Si", 0.1667, 0.6667, 0.1654], ["Si", 0.3333, 0.0, 0.1654], ["Si", 0.1667, 0.1667, 0.1654], ["Si", 0.3333, 0.5, 0.1654], ["Si", 0.5, 0.8333, 0.1654], ["Si", 0.5, 0.3333, 0.1654], ["Si", 0.6667, 0.6667, 0.1654], ["Si", 0.8333, 0.0, 0.1654], ["Si", 0.6667, 0.1667, 0.1654], ["Si", 0.8333, 0.5, 0.1654], ["Si", 0.0, 0.8333, 0.1654], ["Si", 0.0, 0.3333, 0.1654], ["C", 1.0, 0.5, 0.1791], ["C", 0.1667, 0.8333, 0.1791], ["C", 0.0, 0.0, 0.1791], ["C", 0.1667, 0.3333, 0.1791], ["C", 0.3333, 0.6667, 0.1791], ["C", 0.3333, 0.1667, 0.1791], ["C", 0.5, 0.5, 0.1791], ["C", 0.6667, 0.8333, 0.1791], ["C", 0.5, 1.0, 0.1791], ["C", 0.6667, 0.3333, 0.1791], ["C", 0.8333, 0.6667, 0.1791], ["C", 0.8333, 0.1667, 0.1791], ["Si", 1.0, 0.5, 0.2206], ["Si", 0.1667, 0.8333, 0.2206], ["Si", 0.0, 0.0, 0.2206], ["Si", 0.1667, 0.3333, 0.2206], ["Si", 0.3333, 0.6667, 0.2206], ["Si", 0.3333, 0.1667, 0.2206], ["Si", 0.5, 0.5, 0.2206], ["Si", 0.6667, 0.8333, 0.2206], ["Si", 0.5, 1.0, 0.2206], ["Si", 0.6667, 0.3333, 0.2206], ["Si", 0.8333, 0.6667, 0.2206], ["Si", 0.8333, 0.1667, 0.2206], ["C", 0.1667, 0.6667, 0.2344], ["C", 0.3333, 0.0, 0.2344], ["C", 0.1667, 0.1667, 0.2344], ["C", 0.3333, 0.5, 0.2344], ["C", 0.5, 0.8333, 0.2344], ["C", 0.5, 0.3333, 0.2344], ["C", 0.6667, 0.6667, 0.2344], ["C", 0.8333, 0.0, 0.2344], ["C", 0.6667, 0.1667, 0.2344], ["C", 0.8333, 0.5, 0.2344], ["C", 0.0, 0.8333, 0.2344], ["C", 0.0, 0.3333, 0.2344], ["H", 0.1667, 0.6667, 0.2578], ["H", 0.3333, 0.0, 0.2578], ["H", 0.1667, 0.1667, 0.2578], ["H", 0.3333, 0.5, 0.2578], ["H", 0.5, 0.8333, 0.2578], ["H", 0.5, 0.3333, 0.2578], ["H", 0.6667, 0.6667, 0.2578], ["H", 0.8333, 0.0, 0.2578], ["H", 0.6667, 0.1667, 0.2578], ["H", 0.8333, 0.5, 0.2578], ["H", 0.0, 0.8333, 0.2578], ["H", 0.0, 0.3333, 0.2578], ["Hf", 0.1682, 0.4999, 0.937], ["O", 0.6492, 0.2544, 0.8504], ["O", 0.6737, 0.3543, 0.6375], ["O", 0.2937, 0.3828, 0.6874], ["Hf", 0.3223, 0.2753, 0.9333], ["O", 0.3176, 0.1566, 0.6359], ["O", 0.0787, 0.8612, 0.8995], ["O", 0.2656, 0.0988, 0.6882], ["Hf", 0.6404, 0.954, 0.9356], ["Hf", 0.3035, 0.0784, 0.7321], ["Hf", 0.817, 0.3585, 0.8218], ["O", 0.2946, 0.5192, 0.9019], ["O", 0.5613, 0.5492, 0.6956], ["Dy", 0.0887, 0.4727, 0.7203], ["Hf", 0.0702, 0.3131, 0.785], ["O", 0.7985, 0.1426, 0.9641], ["O", 0.3629, 0.7171, 0.7959], ["O", 0.0001, 0.0891, 0.7846], ["Hf", 0.3376, 0.9992, 0.6598], ["O", 0.8587, 0.2017, 0.8063], ["O", 0.002, 0.0877, 0.692], ["O", 0.1426, 0.1661, 0.9061], ["O", 0.8268, 0.6742, 0.9644], ["O", 0.513, 0.5441, 0.8418], ["Hf", 0.7183, 0.3939, 0.7377], ["O", 0.0253, 0.0317, 0.8549], ["O", 0.7234, 0.8399, 0.814], ["O", 0.8142, 0.4573, 0.9113], ["O", 0.7893, 0.0755, 0.8583], ["O", 0.4967, 0.99, 0.9639], ["O", 0.6799, 0.3485, 0.9631], ["O", 0.6719, 0.1849, 0.7372], ["Hf", 0.5759, 0.0436, 0.862], ["O", 0.4136, 0.9864, 0.7023], ["O", 0.2413, 0.3425, 0.807], ["O", 0.3269, 0.6134, 0.7081], ["O", 0.8403, 0.1593, 0.6341], ["O", 0.5048, 0.4819, 0.9633], ["O", 0.787, 0.6668, 0.9039], ["Hf", 0.5764, 0.0921, 0.7795], ["O", 0.0692, 0.7502, 0.7955], ["Hf", 0.9977, 0.0762, 0.7378], ["Hf", 0.6024, 0.9963, 0.7127], ["Hf", 0.2223, 0.0542, 0.8762], ["O", 0.0888, 0.9304, 0.7393], ["O", 0.672, 0.1326, 0.9094], ["O", 0.5185, 0.821, 0.8617], ["Hf", 0.5197, 0.7222, 0.8259], ["O", 0.5194, 0.626, 0.7484], ["O", 0.3461, 0.6653, 0.6375], ["O", 0.1822, 0.8444, 0.6375], ["Hf", 0.6818, 0.5176, 0.9366], ["O", 0.3348, 0.1641, 0.9661], ["O", 0.7587, 0.4232, 0.6926], ["Hf", 0.0207, 0.722, 0.7545], ["O", 0.5019, 0.3309, 0.735], ["O", 0.2951, 0.5925, 0.8436], ["O", 0.4518, 0.8384, 0.9144], ["O", 0.5335, 0.9101, 0.754], ["Hf", 0.3728, 0.6999, 0.7518], ["O", 0.6937, 0.3249, 0.787], ["Dy", 0.6004, 0.4258, 0.8661], ["Hf", 0.4264, 0.6111, 0.671], ["O", 0.8075, 0.7698, 0.6833], ["O", 0.1424, 0.6533, 0.9127], ["O", 0.5531, 0.0058, 0.8185], ["O", 0.0106, 0.3609, 0.6828], ["O", 0.8347, 0.6615, 0.6343], ["O", 0.676, 0.8381, 0.6349], ["O", 0.3425, 0.117, 0.913], ["Hf", 0.8852, 0.0288, 0.8238], ["O", 0.1424, 0.8301, 0.9648], ["O", 0.0088, 0.0219, 0.9664], ["O", 0.3889, 0.0614, 0.7694], ["O", 0.9899, 0.2571, 0.7437], ["O", 0.5822, 0.8126, 0.6913], ["O", 0.9966, 0.0169, 0.6371], ["Hf", 0.379, 0.4227, 0.7286], ["O", 0.9883, 0.3199, 0.9156], ["O", 0.8165, 0.9775, 0.9132], ["O", 0.2015, 0.7265, 0.7406], ["O", 0.238, 0.4723, 0.7568], ["Hf", 0.8403, 0.3112, 0.6617], ["O", 0.9885, 0.469, 0.9632], ["Hf", 0.2755, 0.3887, 0.8475], ["O", 0.6683, 0.8294, 0.9644], ["Hf", 0.9645, 0.6427, 0.8874], ["O", 0.3088, 0.6523, 0.9642], ["O", 0.7975, 0.636, 0.7434], ["O", 0.1383, 0.6987, 0.8582], ["Hf", 0.7019, 0.7293, 0.7221], ["O", 0.7839, 0.9381, 0.7321], ["Hf", 0.9626, 0.1571, 0.8875], ["Hf", 0.8102, 0.2972, 0.9352], ["O", 0.5103, 0.4035, 0.9102], ["O", 0.0338, 0.4707, 0.8059], ["Hf", 0.3139, 0.6993, 0.8825], ["O", 0.0672, 0.3076, 0.8566], ["O", 0.8471, 0.5285, 0.8507], ["O", 0.1919, 0.3426, 0.9618], ["O", 0.177, 0.3307, 0.6342], ["Dy", 0.9271, 0.8721, 0.9326], ["Hf", 0.1709, 0.196, 0.6646], ["Hf", 0.1729, 0.6691, 0.8171], ["O", 0.5014, 0.0199, 0.6364], ["Dy", 0.3055, 0.9161, 0.9329], ["O", 0.7491, 0.1014, 0.6831], ["Hf", 0.814, 0.9565, 0.666], ["Hf", 0.698, 0.5368, 0.6632], ["O", 0.2262, 0.214, 0.7404], ["O", 0.5202, 0.5183, 0.6381], ["O", 0.9332, 0.501, 0.7468], ["O", 0.9696, 0.4726, 0.6347], ["O", 0.3601, 0.9681, 0.8706], ["O", 0.355, 0.2569, 0.8593]]}, "definitions": "The barrier for holes is the channel's valence edge less the insulator's, and that for electrons is the insulator's conduction edge less the channel's. By our own rule, the glass's valence edge passes over one filled level for every 20 anions, which in oxides usually puts it 0.2 to 0.7 eV under the highest, and with nitrogen can put it further. Its conduction edge passes over up to as many empty levels that are spread over fewer than ten atoms.", "run_times": ["r²SCAN and HSE06 on the channel's crystal in our DFT code (8 atoms): 8 s on 16 vCPUs (Intel Xeon).", "melt, quench and vibrations of the glass with PET-MAD, 6 runs (103 atoms): 875 to 1,876 s each on 4 vCPUs (AMD EPYC, Intel Xeon).", "r²SCAN relaxation of the glass in our DFT code, 6 runs (103 atoms): 170 to 494 s each on 16 vCPUs (AMD EPYC, Intel Xeon).", "levels of the glass in our DFT code, once with HSE06 and twice with dielectric-dependent PBE0, 6 runs (103 atoms): 437 to 1,045 s each on 16 vCPUs (AMD EPYC, Intel Xeon).", "melt and quench of the insulator on the channel with PET-MAD, 10 runs (283 atoms): 906 to 2,776 s each on 16 vCPUs (AMD EPYC, Intel Xeon).", "r²SCAN relaxation of the stack in our DFT code, 10 runs (379 atoms): 238 to 1,894 s each on 16 vCPUs (AMD EPYC, Intel Xeon)."]}